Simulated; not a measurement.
{"formula": "Sr2CaTaO6", "space_group": "C2/m", "property": "orbital make-up of the electronic states", "method": {"name": "r²SCAN, with Löwdin's projections of the states", "program": "our DFT code", "known_error": "In our tests on 61 crystals, our DFT code and VASP agreed within 0.05 eV on a centre and 1 point on a share nine times in ten, but another choice of orbitals often changes a share by 10 to 60% of itself, and typically moves a centre by 0.1 eV, or by 0.3 for an early metal's d and 0.7 for a metal's p."}, "notes": ["Our DFT code projects the states on free atoms' orbitals, made orthogonal by Löwdin's method, and our own script averages over energy, so counts and shares are approximate.", "A shell's centre is the mean energy of the middle 80% of its filled states, over all its element's atoms, and its marks are the means around their 10% and 90% points. Its count includes its share of the bonds, so a formally empty shell has one too.", "What a shell has below the lowest energy that is counted, as in the 2s bands of N, O and F, is left out, so its count can be short.", "Energies are from the Fermi level, and states are counted down to −12 eV. A shell may have gaps between its marks, so its centre is a mean and needn't be a level. Weight in a distant band can pull a mark far out, and the centre too.", "Densities of states are of both spins, and are converged to about 5%, except beside narrow peaks and in dips. Those at the Fermi level are averaged over about 0.1 eV, so beside a steep edge they take in its tail.", "The rest of the states lies in shells that aren't named, such as most elements' outer s, or in no orbital, as between the atoms. Most metals' empty p shells aren't projected on, so their neighbours' counts and shares take in part of that weight.", "The empty d shells of Sr and Ca are projected on for the shares, and not for the counts.", "The d shells of Sr and Ca are wide enough to take in part of the neighbours' states, so their weight at the Fermi level can be too high.", "These states are calculated without spin–orbit coupling, which would split Ta 5d.", "The remaining notes are on the crystal's structure and ground state.", "r²SCAN can give a metal moments that are too large, or that the real one lacks, and can choose the wrong order."], "caution": "The crystal's structure or ground state is in some doubt; see the notes after the results.", "values": {"filled_shells": {"Ta 5d": {"electrons_per_atom": 2.3, "centre_eV": -3.13, "lower_mark_eV": -3.5, "upper_mark_eV": -2.6}, "O 2p": {"electrons_per_atom": 5.1, "centre_eV": -1.62, "lower_mark_eV": -3.3, "upper_mark_eV": -0.4}}, "states_at_the_fermi_level_per_eV_per_atom": 0.61, "mean_states_per_eV_per_atom_in_ranges_from_the_fermi_level": {"−1.5 to 0 eV": 1.08, "−0.3 to 0 eV": 0.75, "0 to 0.3 eV": 0.33, "0 to 1.5 eV": 0.067}, "shares_at_the_fermi_level_percent": {"O 2p": 95, "Sr 4d": 2, "Ca 3d": 1, "the rest": 2}, "states_at_the_fermi_level_per_eV_per_atom_of_its_element": {"Sr 4d": 0.068, "Ca 3d": 0.048, "Ta 5d": 0.01, "O 2p": 0.97}}, "structure": {"cell": {"a": 10.104, "b": 5.893, "c": 5.895, "beta": 124.76}, "sites": [["Sr", "4i", 0.2471, 0, 0.7289], ["Ca", "2a", 0, 0, 0], ["Ta", "2d", 0, 0.5, 0.5], ["O", "4i", 0.272, 0, 0.1742], ["O", "8j", 0.0552, 0.2646, 0.326]], "relaxed_in": "r²SCAN", "starting_structure": "a calculated one from the Alexandria database"}, "ground_state": {"method": "r²SCAN", "program": "our DFT code", "energy_above_hull_meV_per_atom": 102, "magnetic_order": "ferromagnetic"}, "notes_on_the_results": {"notes": ["Within 1.5 eV of the Fermi level the density of states, per eV and atom and averaged over about 0.1 eV, is highest (1.57) at −0.55 eV. It stays above half of that from −1.28 to −0.18 eV. Within 1.5 eV of the Fermi level it is lowest (0.000) at the upper end of that range.", "The remaining notes are on the crystal's structure and ground state.", "The crystal's carriers and moments are those of holes in its anions' p bands. A functional without exact exchange spreads such holes too far, and so can a hybrid on the same symmetric structure. A real crystal would probably trap them, on single anions or in bonds between two, and not be a magnetic metal."]}, "run_times": {"this_property": ["Our DFT code, r²SCAN single point with density of states, 2 runs (10 atoms, 8×8×8 k-mesh, 14×14×14 k-mesh for the density of states, spin-polarised): 77 s each on 16 vCPUs (Intel Xeon).", "Of these, the runs added for the analysis of the shells (methods run: r²SCAN) used 21 vCPU-minutes.", "Of these, the runs added for the analysis of the Fermi level (methods run: r²SCAN) used 21 vCPU-minutes.", "A calculation may also rest on runs that weren't added for it."]}}